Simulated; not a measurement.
{"material": "amorphous B₀.₇Sc₀.₃O₀.₉₁N₀.₃₉ on 4H-SiC", "family": "amorphous insulators on GaN and silicon carbide", "design": {"channel": "4H-SiC", "host": "B", "guest": "Sc", "share": 0.3, "nitrogen": 0.3}, "what": "one cell of amorphous B₀.₇Sc₀.₃O₀.₉₁N₀.₃₉", "formula": "Sc17B39N22O51", "method": "Quenched from the melt with the learned potential PET-MAD, which also gave the vibrations, and relaxed with its cell in r²SCAN (our DFT code). The gap with vibrations is from one snapshot, so its difference from the gap at rest is noisy. A gap is at Γ. It passes over one filled level for every 20 anions, and up to as many empty ones that are spread over fewer than ten atoms. The optical permittivity is from r²SCAN in VASP.", "check_against_measurements": {"summary": "Barriers for holes were compared with 18 photoemission values from three groups, mostly of simple oxides on GaN. A change of insulator within one group's values was 0.63 eV off, against 1.03 eV for predicting no change, but among the metal oxides alone it was hardly better than predicting no change. Barriers for electrons failed the same check (1.6 eV off, no better than no change), and oxynitrides, the interface's own dipole and the other properties are unchecked.", "properties": {"barrier for holes": {"bar": "missed, with an error in a change of 0.63 eV, where 0.5 was allowed and predicting no change gives 1.03", "least_change_taken_as_resolved": "0.65 eV"}}, "failed": {"barrier for electrons": "an error in a change of 1.63 eV, against a bar of 0.50 and 1.60 for predicting no change"}}, "known_limit": "Against 12 measured cases on GaN and SiC, ten of this method's conduction edges were within about 0.8 eV, as often high as low. MgO's was about 3 eV too low, and that of an oxide of Al and Ti 1.5 eV too high. So a change in the barrier for electrons between insulators was no better than predicting none.", "caveats": ["By our own rule, a cell is partly crystallised if its cations' strongest Bragg peak is over half a perfect crystal's. Glassy ones have 0.15 to 0.4 of it, and some lie between.", "The hybrid's gaps of these glasses can miss those of real films by about 2 eV either way. Silica's is 9.9 eV against a measured 8.9 (Afanas'ev and Stesmans, 2000), and MgO's barriers on GaN are 2.3 eV for holes and 0.1 for electrons, against a measured 1.2 and 2.8 (Supardan and colleagues, 2019)."], "quench_ps": 14.4, "partly_crystallised": false, "density_g_cm3": 2.528, "optical_permittivity_zz": 3.355, "gap_ev": {"r2scan": 3.887, "hse06": 4.996, "dielectric_dependent_pbe0": 6.04, "dielectric_dependent_pbe0_with_vibrations": 6.002}, "cations": {"B": {"anions_around": 3.103, "median_bond_angstrom": 1.423}, "Sc": {"anions_around": 6.0, "median_bond_angstrom": 2.163}}, "largest_force_left_ev_angstrom": 0.041, "structure_from_learned_potential": {"lattice_angstrom": [[11.507, 0.0, 0.0], [0.0, 11.507, 0.0], [0.0, 0.0, 11.507]], "sites_fractional": [["O", 0.972, 0.0871, 0.9997], ["Sc", 0.2062, 0.3917, 0.9879], ["O", 0.6385, 0.8114, 0.3853], ["B", 0.332, 0.1406, 0.0085], ["O", 0.6576, 0.2053, 0.5103], ["O", 0.2087, 0.4144, 0.1847], ["O", 0.2493, 0.8509, 0.1037], ["O", 0.5308, 0.5885, 0.3572], ["B", 0.569, 0.4829, 0.6561], ["B", 0.621, 0.9422, 0.8042], ["O", 0.7697, 0.9858, 0.4862], ["O", 0.0648, 0.0962, 0.2728], ["N", 0.2431, 0.0444, 0.0023], ["O", 0.4809, 0.8151, 0.0602], ["Sc", 0.7164, 0.4641, 0.065], ["O", 0.7369, 0.2634, 0.2842], ["B", 0.8879, 0.5579, 0.5222], ["O", 0.9876, 0.3207, 0.2573], ["B", 0.2614, 0.9457, 0.6877], ["B", 0.4676, 0.9604, 0.641], ["B", 0.4397, 0.5764, 0.2845], ["B", 0.2858, 0.9619, 0.3141], ["Sc", 0.8801, 0.4659, 0.8057], ["B", 0.6043, 0.4356, 0.8677], ["B", 0.1866, 0.2876, 0.4446], ["B", 0.4412, 0.9583, 0.4677], ["N", 0.6833, 0.011, 0.8954], ["B", 0.9629, 0.5043, 0.0632], ["Sc", 0.6141, 0.1668, 0.9314], ["B", 0.882, 0.0667, 0.0671], ["O", 0.9463, 0.2472, 0.5026], ["N", 0.6241, 0.3714, 0.6352], ["O", 0.2469, 0.2361, 0.3591], ["O", 0.8916, 0.5133, 0.6324], ["B", 0.6374, 0.321, 0.5208], ["O", 0.438, 0.1153, 0.9589], ["O", 0.8363, 0.8587, 0.3348], ["O", 0.3762, 0.288, 0.72], ["N", 0.6861, 0.8177, 0.9928], ["B", 0.3188, 0.4549, 0.1826], ["Sc", 0.3306, 0.7045, 0.0434], ["N", 0.3749, 0.8866, 0.6967], ["N", 0.2902, 0.7869, 0.8593], ["O", 0.8705, 0.809, 0.8333], ["B", 0.0292, 0.1857, 0.5686], ["B", 0.426, 0.6381, 0.5887], ["B", 0.9302, 0.7452, 0.5462], ["B", 0.6685, 0.3703, 0.3075], ["O", 0.1447, 0.2737, 0.8578], ["B", 0.9909, 0.8252, 0.8352], ["O", 0.1369, 0.4319, 0.7175], ["O", 0.8106, 0.9732, 0.0633], ["O", 0.5278, 0.8727, 0.8679], ["O", 0.2829, 0.0276, 0.2074], ["Sc", 0.5171, 0.8009, 0.2488], ["N", 0.7001, 0.8852, 0.7158], ["Sc", 0.2962, 0.1687, 0.6379], ["O", 0.8942, 0.3967, 0.085], ["O", 0.1537, 0.4037, 0.44], ["Sc", 0.1911, 0.2046, 0.2], ["B", 0.0875, 0.3443, 0.7799], ["O", 0.6558, 0.4418, 0.2195], ["B", 0.9818, 0.3264, 0.1356], ["B", 0.254, 0.9663, 0.103], ["Sc", 0.0165, 0.9496, 0.6145], ["O", 0.5298, 0.9083, 0.5414], ["N", 0.6225, 0.4007, 0.4227], ["O", 0.8495, 0.1453, 0.1659], ["N", 0.5191, 0.5486, 0.5601], ["B", 0.1905, 0.7174, 0.8838], ["O", 0.3041, 0.2429, 0.0616], ["O", 0.0317, 0.9325, 0.8015], ["O", 0.3463, 0.6817, 0.5129], ["O", 0.4007, 0.0425, 0.5514], ["N", 0.1765, 0.9325, 0.3655], ["N", 0.0656, 0.7311, 0.8644], ["O", 0.9505, 0.5023, 0.4395], ["O", 0.4319, 0.6034, 0.9186], ["B", 0.4288, 0.3323, 0.8123], ["O", 0.7027, 0.2016, 0.7466], ["N", 0.4182, 0.6706, 0.7131], ["N", 0.8825, 0.8276, 0.6241], ["B", 0.5577, 0.5102, 0.4453], ["B", 0.7323, 0.9343, 0.9802], ["O", 0.1845, 0.8969, 0.6112], ["O", 0.0723, 0.2864, 0.0754], ["B", 0.6293, 0.2923, 0.732], ["O", 0.8417, 0.6678, 0.5024], ["O", 0.6848, 0.2388, 0.0775], ["N", 0.2452, 0.0475, 0.7553], ["N", 0.69, 0.7673, 0.1987], ["Sc", 0.7036, 0.8244, 0.5441], ["B", 0.7284, 0.8097, 0.3034], ["B", 0.4349, 0.4856, 0.9713], ["O", 0.9965, 0.112, 0.6544], ["B", 0.3615, 0.7746, 0.7551], ["O", 0.3819, 0.4724, 0.2802], ["B", 0.8144, 0.8399, 0.7328], ["B", 0.067, 0.6202, 0.9279], ["B", 0.5644, 0.8304, 0.9761], ["N", 0.1478, 0.2245, 0.5504], ["N", 0.398, 0.9228, 0.3603], ["N", 0.5599, 0.5205, 0.7749], ["Sc", 0.0615, 0.4746, 0.3035], ["B", 0.4716, 0.6018, 0.8026], ["O", 0.0417, 0.7436, 0.5085], ["N", 0.5537, 0.3149, 0.8317], ["B", 0.8582, 0.9473, 0.4128], ["N", 0.1893, 0.6112, 0.9592], ["N", 0.9829, 0.5294, 0.9442], ["Sc", 0.6933, 0.0823, 0.6213], ["Sc", 0.0344, 0.4013, 0.5786], ["O", 0.7549, 0.6257, 0.0554], ["B", 0.7491, 0.2161, 0.1712], ["Sc", 0.9165, 0.175, 0.3451], ["O", 0.4041, 0.6686, 0.2187], ["O", 0.3593, 0.4908, 0.0741], ["Sc", 0.2112, 0.7889, 0.4763], ["B", 0.0737, 0.0021, 0.3493], ["O", 0.5543, 0.4569, 0.9855], ["O", 0.3714, 0.4021, 0.8941], ["B", 0.7194, 0.7342, 0.0838], ["Sc", 0.0989, 0.0847, 0.8789], ["Sc", 0.3625, 0.9625, 0.8759], ["O", 0.7298, 0.4311, 0.8812], ["N", 0.9697, 0.0006, 0.4242], ["O", 0.9693, 0.3277, 0.7556], ["O", 0.0074, 0.5514, 0.1604], ["O", 0.5412, 0.0226, 0.721]]}, "structure_after_r2scan": {"lattice_angstrom": [[11.438, 0.307, 0.103], [0.307, 11.604, -0.001], [0.103, -0.001, 11.439]], "sites_fractional": [["O", 0.9658, 0.0931, 0.9943], ["Sc", 0.2073, 0.3944, 0.9907], ["O", 0.648, 0.8059, 0.3857], ["B", 0.3329, 0.1442, 0.0064], ["O", 0.6394, 0.2027, 0.4993], ["O", 0.2047, 0.4204, 0.1866], ["O", 0.2509, 0.8588, 0.0994], ["O", 0.5248, 0.5923, 0.354], ["B", 0.5744, 0.4809, 0.6546], ["B", 0.6172, 0.9354, 0.808], ["O", 0.7675, 0.9812, 0.4873], ["O", 0.0689, 0.1026, 0.2779], ["N", 0.2444, 0.0538, 0.0029], ["O", 0.4916, 0.7921, 0.0678], ["Sc", 0.7152, 0.458, 0.0603], ["O", 0.7332, 0.2628, 0.2811], ["B", 0.8817, 0.5641, 0.5262], ["O", 0.9778, 0.3253, 0.2558], ["B", 0.2563, 0.9463, 0.6865], ["B", 0.463, 0.9539, 0.643], ["B", 0.4267, 0.5795, 0.2896], ["B", 0.292, 0.9605, 0.3133], ["Sc", 0.8796, 0.4735, 0.8102], ["B", 0.6064, 0.4298, 0.8653], ["B", 0.1876, 0.2909, 0.4442], ["B", 0.444, 0.955, 0.467], ["N", 0.6789, 0.0032, 0.8963], ["B", 0.96, 0.5088, 0.0598], ["Sc", 0.615, 0.1623, 0.929], ["B", 0.8806, 0.0631, 0.0653], ["O", 0.9477, 0.2499, 0.504], ["N", 0.6285, 0.367, 0.6306], ["O", 0.2518, 0.2377, 0.359], ["O", 0.884, 0.5223, 0.6377], ["B", 0.6318, 0.3189, 0.5145], ["O", 0.4387, 0.1152, 0.9529], ["O", 0.8415, 0.8613, 0.3295], ["O", 0.3805, 0.2835, 0.7232], ["N", 0.6922, 0.8152, 0.998], ["B", 0.3147, 0.4578, 0.1873], ["Sc", 0.3318, 0.7085, 0.0483], ["N", 0.3713, 0.8828, 0.6945], ["N", 0.2882, 0.7917, 0.8622], ["O", 0.8705, 0.8192, 0.8372], ["B", 0.0339, 0.1924, 0.5724], ["B", 0.4297, 0.6398, 0.5905], ["B", 0.9378, 0.748, 0.5477], ["B", 0.6628, 0.37, 0.3021], ["O", 0.1499, 0.2815, 0.8574], ["B", 0.9908, 0.8328, 0.8377], ["O", 0.136, 0.4374, 0.7126], ["O", 0.8152, 0.9694, 0.059], ["O", 0.528, 0.8668, 0.8759], ["O", 0.29, 0.0283, 0.2072], ["Sc", 0.5272, 0.7787, 0.2576], ["N", 0.6958, 0.8772, 0.7165], ["Sc", 0.2979, 0.1705, 0.6412], ["O", 0.8968, 0.3998, 0.0755], ["O", 0.1489, 0.4061, 0.4379], ["Sc", 0.1966, 0.2022, 0.202], ["B", 0.0918, 0.3524, 0.7788], ["O", 0.647, 0.4407, 0.2137], ["B", 0.982, 0.3286, 0.1337], ["B", 0.2568, 0.9732, 0.101], ["Sc", 0.0112, 0.9595, 0.6191], ["O", 0.5349, 0.9066, 0.5427], ["N", 0.6195, 0.4015, 0.4184], ["O", 0.8482, 0.1357, 0.1694], ["N", 0.5241, 0.5499, 0.5597], ["B", 0.1909, 0.7235, 0.8899], ["O", 0.3075, 0.2463, 0.0629], ["O", 0.0289, 0.9386, 0.8031], ["O", 0.3521, 0.6871, 0.5134], ["O", 0.3981, 0.0393, 0.5512], ["N", 0.1821, 0.9339, 0.3649], ["N", 0.0665, 0.7372, 0.8668], ["O", 0.9384, 0.5013, 0.4416], ["O", 0.4286, 0.6006, 0.9201], ["B", 0.4322, 0.3316, 0.8127], ["O", 0.694, 0.184, 0.7326], ["N", 0.4178, 0.6697, 0.7152], ["N", 0.8907, 0.8301, 0.6282], ["B", 0.5574, 0.5126, 0.4427], ["B", 0.735, 0.9292, 0.9806], ["O", 0.179, 0.8991, 0.6123], ["O", 0.0778, 0.2855, 0.0788], ["B", 0.6306, 0.2854, 0.7255], ["O", 0.8438, 0.6775, 0.5061], ["O", 0.6869, 0.2338, 0.0737], ["N", 0.2414, 0.0493, 0.7532], ["N", 0.7066, 0.7517, 0.2017], ["Sc", 0.71, 0.8188, 0.5451], ["B", 0.7391, 0.8054, 0.3018], ["B", 0.4336, 0.484, 0.9726], ["O", 0.0054, 0.1216, 0.6621], ["B", 0.3586, 0.7742, 0.7568], ["O", 0.3727, 0.4776, 0.2878], ["B", 0.8151, 0.8417, 0.7343], ["B", 0.0699, 0.6262, 0.9304], ["B", 0.5697, 0.8211, 0.9814], ["N", 0.1501, 0.2307, 0.5514], ["N", 0.4049, 0.9188, 0.36], ["N", 0.5633, 0.5172, 0.7742], ["Sc", 0.0515, 0.4756, 0.3024], ["B", 0.4712, 0.5989, 0.8041], ["O", 0.0475, 0.736, 0.5027], ["N", 0.5581, 0.3136, 0.8289], ["B", 0.8594, 0.9473, 0.4099], ["N", 0.1903, 0.6192, 0.968], ["N", 0.9908, 0.5341, 0.9425], ["Sc", 0.6645, 0.0735, 0.6058], ["Sc", 0.0297, 0.4043, 0.5787], ["O", 0.7583, 0.6164, 0.0444], ["B", 0.7487, 0.2114, 0.1696], ["Sc", 0.916, 0.1799, 0.3464], ["O", 0.3872, 0.673, 0.2274], ["O", 0.3617, 0.4876, 0.0796], ["Sc", 0.2119, 0.79, 0.4766], ["B", 0.0762, 0.0044, 0.3502], ["O", 0.5544, 0.4518, 0.9838], ["O", 0.3716, 0.404, 0.894], ["B", 0.7288, 0.7256, 0.0828], ["Sc", 0.0921, 0.0952, 0.871], ["Sc", 0.3629, 0.9653, 0.873], ["O", 0.7331, 0.4211, 0.8781], ["N", 0.9679, 0.0013, 0.4218], ["O", 0.9734, 0.3353, 0.7565], ["O", 0.9958, 0.553, 0.1608], ["O", 0.528, 0.0156, 0.7272]]}, "run_times": ["r²SCAN and HSE06 on the channel's crystal in our DFT code (8 atoms): 8 s on 16 vCPUs (Intel Xeon).", "melt, quench and vibrations of the glass with PET-MAD, 6 runs (129 atoms): 2,625 to 3,085 s each on 4 vCPUs (AMD EPYC).", "r²SCAN relaxation of the glass in our DFT code, 6 runs (129 atoms): 164 to 560 s each on 16 vCPUs (AMD EPYC, Intel Xeon).", "levels of the glass in our DFT code, once with HSE06 and twice with dielectric-dependent PBE0, 6 runs (129 atoms): 253 to 499 s each on 16 vCPUs (AMD EPYC).", "melt and quench of the insulator on the channel with PET-MAD, 10 runs (303 atoms): 609 to 1,856 s each on 16 vCPUs (AMD EPYC, Intel Xeon).", "r²SCAN relaxation of the stack in our DFT code, 10 runs (399 atoms): 213 to 675 s each on 16 vCPUs (Intel Xeon)."]}